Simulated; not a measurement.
{"formula": "Ca2HfSe4", "space_group": "Pbam", "property": "band gap under pressure", "method": {"name": "r²SCAN+rVV10, from cells of slightly less and more volume with the shape and atoms relaxed, at 0 K", "program": "dft", "known_error": "In our tests of r²SCAN on nine mostly stiff crystals without moments, the gap's dE/d ln V was on average 1.0 eV from the measured one and its dE/dP 7 meV per GPa, though a soft crystal's error per GPa can be many times that."}, "notes": ["The slopes leave out spin–orbit coupling, which can change them.", "The remaining notes are on the crystal's structure and ground state.", "The gap in r²SCAN+rVV10 is typically 20 to 30% too narrow, by our tests."], "structure": {"cell": {"a": 7.296, "b": 12.196, "c": 4.007}, "sites": [["Ca", "4g", 0.0981, 0.3173, 0], ["Hf", "2b", 0, 0, 0.5], ["Se", "4g", 0.239, 0.0463, 0], ["Se", "4h", 0.1182, 0.7955, 0.5]], "relaxed_in": "r²SCAN+rVV10", "starting_structure": "a calculated one from the Alexandria database"}, "values": {"gap_slope_with_pressure_meV_per_GPa": -52.1, "gap_slope_with_log_volume_eV": 2.88, "least_direct_gap_slope_with_log_volume_eV": 2.88, "hydrostatic_bulk_modulus_GPa": 55.2}, "ground_state": {"method": "r²SCAN+rVV10", "program": "dft", "energy_above_hull_meV_per_atom": 53, "band_gap_eV": 1.3, "band_gap_with_spin_orbit_eV": 1.23, "magnetic_order": "none"}, "notes_on_the_results": {"notes": ["With 2% less and more volume (steps of 0.02 in ln V), and the shape and atoms relaxed, the pressure changes by +1.15 and −1.05 GPa, which is a bulk modulus of 55.2 GPa. Each 1% of volume changes a by 0.29%, b by 0.45% and c by 0.26%.", "The r²SCAN+rVV10 gap changes by −58 meV when squeezed and by +57 meV when stretched, so dE/d ln V is 2.88 eV and dE/dP is −52.1 meV per GPa.", "The gap stays direct, so the least direct gap has nearly the same slope."]}, "run_times": {"this_property": ["r²SCAN+rVV10 relaxation in a fixed cell, 8 runs (14 atoms, 135 k-points): from 15 s (3 steps) to 38 s (4 steps) on 16 vCPUs, summing to 2.9 min.", "r²SCAN+rVV10 single point with band energies, 3 runs (14 atoms, 24 k-points, bands at 39 k-points): 10 to 12 s each on 16 vCPUs (Intel Xeon), summing to 33 s.", "Together these used 56 vCPU-minutes."]}}